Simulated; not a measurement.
{"formula": "Ba3Co2RuO9", "space_group": "Cm", "property": "dielectric response", "method": {"name": "r²SCAN+U (U = 2.3 eV on Co) finite displacements for the vibrations and the Born charges, by forces and Berry phases, and HSE06 perturbation theory for the electronic permittivity, at 0 K, in its magnetic order and averaged over that order's domains", "program": "dft", "known_error": "In our tests of this method on magnetic insulators in which HSE06 gave a value, most of them with a U, the electronic permittivity was typically 5% from the measured one (12 crystals, whose mean errors reached 10%), and the static one typically 7% (15, many measured at room temperature, whose mean errors reached 21%), but no tested crystal had a moment on a 4d or 5d metal."}, "notes": ["Perturbation theory here doesn't take r²SCAN with spin, so the electronic permittivity is HSE06's, on the same structure.", "The indices and the reflectance, at normal incidence, hold well below the gap and above the vibrations, and the polarisability is by Clausius and Mossotti's relation. A single permittivity is a mean over directions, and the single index and the reflectance follow from the mean electronic permittivity. The principal indices are listed lowest first, and the birefringence is their spread.", "Tensors have x along a and y in the plane of a and b, and a Born tensor is that of the atom at its site's listed position, with a row for each direction of the field. An element's sites are numbered in the structure's order.", "The listed frequencies are harmonic, at Γ and transverse, with each degenerate set given once. Stability away from Γ wasn't calculated.", "The static permittivity is for a cell that keeps its shape, so it leaves out any part from a piezoelectric strain.", "The remaining notes are on the crystal's structure and ground state.", "r²SCAN+U can choose the wrong magnetic order, or give one to a crystal that really has none.", "With a U, an order of the d orbitals can distort a crystal far more than it really does."], "caution": "Some of these results are doubtful; see the notes after them.", "values": {"static_permittivity": 18.8, "electronic_permittivity": 5.53, "ionic_permittivity": 13.2, "refractive_index": 2.35, "principal_refractive_indices": [2.232, 2.236, 2.571], "birefringence": 0.339, "reflectance_below_the_gap": 0.163, "electronic_polarisability_Å3_per_formula_unit": 28.5, "static_permittivity_tensor": [[15.6, 0, -0.2], [0, 15.7, 0], [-0.2, 0, 25.1]], "electronic_permittivity_tensor": [[4.98, 0, -0.01], [0, 5.0, 0], [-0.01, 0, 6.61]], "born_charges_e": [{"site": "Ba1", "mean": 2.87, "tensor": [[3.15, 0, -0.02], [0, 3.16, 0], [0.01, 0, 2.29]]}, {"site": "Ba2", "mean": 3.2, "tensor": [[3.33, 0, 0.03], [0, 3.35, 0], [0, 0, 2.9]]}, {"site": "Ba3", "mean": 2.91, "tensor": [[2.92, 0, -0.01], [0, 2.96, 0], [0, 0, 2.86]]}, {"site": "Co1", "mean": 2.76, "tensor": [[1.43, 0, -0.26], [0, 1.78, 0], [-0.38, 0, 5.09]]}, {"site": "Co2", "mean": 3.13, "tensor": [[2.8, 0, 0.01], [0, 2.74, 0], [-0.02, 0, 3.86]]}, {"site": "Ru", "mean": 5.61, "tensor": [[5.06, 0, -0.09], [0, 5.02, 0], [-0.19, 0, 6.75]]}, {"site": "O1", "mean": -2.2, "tensor": [[-2.4, 0, 0.38], [0, -1.26, 0], [0.24, 0, -2.93]]}, {"site": "O2", "mean": -2.49, "tensor": [[-3.75, 0, 1.27], [0, -1.39, 0], [1.57, 0, -2.33]]}, {"site": "O3", "mean": -2.15, "tensor": [[-2.5, 0, -0.05], [0, -1.31, 0], [-0.14, 0, -2.63]]}, {"site": "O4", "mean": -2.19, "tensor": [[-1.54, -0.5, 0.11], [-0.53, -2.31, 0.28], [0.23, 0.36, -2.71]]}, {"site": "O5", "mean": -2.11, "tensor": [[-1.51, 0.46, -0.13], [0.4, -2.03, 0.3], [0.02, -0.12, -2.81]]}, {"site": "O6", "mean": -2.52, "tensor": [[-1.97, 1.03, -0.61], [1.03, -3.19, 1.12], [-0.8, 1.52, -2.4]]}], "infrared_active_frequencies_cm-1": [77, 87, 88, 94, 101, 108, 110, 132, 133, 138, 141, 159, 212, 216, 228, 255, 257, 287, 300, 303, 304, 330, 338, 387, 388, 392, 405, 425, 425, 434, 446, 488, 493, 516, 547, 551, 559, 611, 622, 626, 627, 721], "permittivity_that_each_adds": [2.31, 0.17, 0.07, 0.04, 1.46, 0.0, 0.0, 0.78, 0.59, 1.67, 1.38, 0.0, 0.0, 0.0, 0.0, 0.37, 0.25, 0.02, 0.12, 0.19, 0.09, 0.37, 0.01, 0.0, 0.0, 0.8, 0.01, 0.02, 0.08, 0.06, 0.01, 0.9, 0.01, 0.0, 0.43, 0.42, 0.05, 0.2, 0.23, 0.01, 0.06, 0.05], "other_optical_frequencies_cm-1": [], "highest_polar_longitudinal_frequency_cm-1": 742}, "structure": {"cell": {"a": 9.864, "b": 5.681, "c": 7.787, "beta": 114.71}, "sites": [["Ba", "2a", 0, 0, 0], ["Ba", "2a", 0.2104, 0, 0.6295], ["Ba", "2a", 0.4349, 0, 0.2996], ["Co", "2a", 0.7212, 0, 0.1603], ["Co", "2a", 0.8366, 0, 0.5038], ["Ru", "2a", 0.5985, 0, 0.7969], ["O", "2a", 0.5134, 0, 0.9864], ["O", "2a", 0.7202, 0, 0.6573], ["O", "2a", 0.9253, 0, 0.3304], ["O", "4b", 0.2055, 0.2819, 0.3276], ["O", "4b", 0.2375, 0.279, 0.9891], ["O", "4b", 0.4702, 0.2518, 0.6581]], "relaxed_in": "r²SCAN+U (U = 2.3 eV on Co)", "starting_structure": "a guess, made by putting other elements into another crystal's structure, and relaxing or resizing it with learned potentials"}, "ground_state": {"method": "r²SCAN+U", "program": "dft", "energy_above_hull_meV_per_atom": 10, "magnetic_order": "antiferromagnetic"}, "notes_on_the_results": {"notes": ["Of the 13.2 that the ions add to the mean permittivity, 2.31 comes from the vibration at 77 cm⁻¹ (kinetic energy 73% Ba and 10% O), 1.67 from that at 138 cm⁻¹ (41% Ba, 29% O and 23% Co) and 1.46 from that at 101 cm⁻¹ (74% Ba and 12% O). The polar vibrations' mean frequency, weighted by what each adds and taken over inverse squares, is 126 cm⁻¹.", "The lowest optical vibration's kinetic energy is 73% Ba and 10% O, and the highest one's 94% O.", "Where the gap without exact exchange is narrow or closed, as it is here, HSE06's electronic permittivity can be far off.", "A comparison in PBEsol, with a U of 3.32 eV on Co and 3.5 eV on Ru, on the crystal relaxed again, gave no result. One of its runs stopped before its end. That relaxation, and any run in PBEsol with phonons or Berry phases, count in this record's times, but not in its values.", "The remaining notes are on the crystal's structure and ground state.", "The crystal's structure is within 0.1 Å of space group R3m.", "The crystal's relaxation began in space group R3m with 15 atoms in the primitive cell, and didn't keep that symmetry.", "Against the structure on which the magnetic orders were first compared, the lowest one's relaxation shifts atoms by up to 0.06 Å.", "The crystal has moments on Ru, which has no U, and in our tests on such compounds the gap in r²SCAN+U was typically a third of HSE06's.", "The ground state leaves out spin–orbit coupling, which is strong on Ru, and can change or remove the moments, and with them the order and any gap."]}, "run_times": {"this_property": ["r²SCAN+U finite-difference Γ-point phonons with their ground state (30 atoms, 64 k-points, spin-polarised): 86 min on 16 vCPUs (AMD EPYC).", "r²SCAN+U single point with Berry-phase polarisation, 91 runs (30 atoms, 140 k-points, spin-polarised): 1.9 to 6.2 min each on 16 vCPUs, summing to 4.8 h.", "HSE06 single point (30 atoms, 24 k-points, spin-polarised): 62 min on 16 vCPUs (AMD EPYC).", "HSE06 DFPT permittivity and Born charges with their ground state (30 atoms, 24 k-points, further k-points of its own for the field's response, spin-polarised): 12 min on 32 vCPUs (AMD EPYC).", "PBEsol+U single point, 3 runs (30 atoms, spin-polarised): from 18 s (24 k-points) to 69 s (128 k-points) on 16 vCPUs (AMD EPYC), summing to 1.8 min.", "PBEsol+U search for the lowest filling of the orbitals (30 atoms, 8 k-points, spin-polarised, light settings): 10 min on 4 vCPUs (AMD EPYC).", "PBEsol+U relaxation, 2 runs (30 atoms, spin-polarised): 80 s (120 k-points, 2 steps) and 2.0 min (60 k-points, 11 steps) on 16 vCPUs (AMD EPYC).", "PBEsol+U single point with band energies, 2 runs (30 atoms, 120 k-points, spin-polarised): 76 s (bands at 52 k-points) and 3.0 min (bands at 219 k-points) on 16 vCPUs (AMD EPYC).", "PBEsol+U DFPT Γ-point phonons, permittivity and Born charges with their ground state, unfinished (30 atoms, 120 k-points, spin-polarised): 5.0 h on 32 vCPUs (AMD EPYC).", "Together these used 286 vCPU-hours."]}}